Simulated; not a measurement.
{"material": "amorphous Zn₈₀Al₂₀ oxide", "nominal_atomic_percent": {"Al": 9.52, "O": 52.38, "Zn": 38.1}, "how_its_cells_were_made": "The learned potential PET-MAD-S 1.6 cooled 6 melts of about 104 atoms (starting temperature 2800 to 3100 K) at 63 to 69 K/ps, with its pressure corrected to DFT's, to 45% of their starting temperature, and then to 300 K in a few ps. VASP, in r²SCAN+rVV10 without spin, then relaxed each glass's atoms and volume at 0 K. Springs kept the hot anions from pairing. So fast a quench leaves more disorder than a real glass has, and the composition may really crystallise or unmix.", "cell": "Number 2 of 6. One cell's values scatter about the glass's.", "atoms_in_the_cell": {"Al": 10, "O": 54, "Zn": 39}, "structure": {"method": "A learned potential's quench, last relaxed in r²SCAN+rVV10 by our DFT code.", "cubic_cell_side_angstrom": 10.903, "positions_angstrom": {"Al": [[10.81, 8.98, 5.15], [2.43, 2.05, 2.76], [5.0, 3.94, 6.2], [7.75, 9.64, 5.51], [1.5, 8.83, 10.31], [8.43, 4.85, 8.08], [5.04, 4.89, 0.81], [9.18, 4.9, 4.89], [4.13, 6.84, 5.77], [4.15, 9.83, 1.33]], "O": [[7.81, 5.95, 4.56], [10.8, 10.71, 5.45], [0.24, 7.42, 9.8], [2.81, 7.81, 9.61], [7.17, 9.45, 3.76], [2.79, 6.18, 4.93], [5.29, 8.47, 1.24], [8.15, 10.11, 0.68], [2.59, 9.48, 0.69], [6.22, 2.67, 6.09], [3.94, 9.78, 3.07], [1.59, 0.52, 3.11], [5.13, 0.29, 7.89], [10.68, 5.77, 4.45], [3.69, 3.25, 7.07], [4.95, 4.16, 4.43], [0.68, 8.16, 6.53], [2.29, 2.45, 1.08], [3.65, 5.12, 1.84], [5.92, 8.9, 9.42], [9.03, 9.5, 8.51], [6.44, 5.29, 1.78], [9.49, 0.95, 2.51], [10.71, 1.99, 7.68], [5.02, 5.83, 10.23], [9.14, 7.06, 2.03], [0.6, 8.51, 3.59], [5.14, 3.15, 0.27], [9.23, 4.44, 6.57], [9.35, 3.58, 3.74], [9.12, 8.55, 5.2], [5.38, 7.12, 4.54], [1.77, 3.39, 3.66], [7.96, 0.36, 6.12], [9.8, 4.53, 9.2], [0.15, 9.32, 0.66], [6.83, 1.66, 2.77], [10.25, 1.13, 10.29], [7.24, 1.23, 9.36], [8.38, 3.61, 0.59], [8.08, 7.18, 10.5], [4.73, 0.36, 0.46], [1.84, 4.73, 9.94], [2.54, 1.78, 9.0], [4.07, 1.68, 3.32], [2.83, 0.01, 6.17], [7.03, 3.96, 8.62], [6.74, 8.71, 6.58], [7.64, 6.4, 7.83], [1.22, 9.87, 8.83], [3.75, 8.15, 6.84], [0.44, 5.34, 1.48], [5.14, 5.65, 6.76], [1.33, 5.22, 7.39]], "Zn": [[2.25, 9.35, 7.14], [8.38, 7.68, 3.62], [5.87, 5.54, 8.6], [7.64, 8.17, 8.59], [5.78, 2.26, 4.29], [0.0, 3.85, 7.46], [3.25, 0.03, 4.39], [0.82, 0.88, 8.95], [8.43, 2.72, 2.32], [8.11, 5.66, 0.91], [8.66, 10.9, 9.73], [9.63, 8.08, 0.32], [5.12, 9.33, 7.44], [10.18, 0.06, 0.99], [2.16, 4.4, 0.9], [6.9, 6.83, 6.06], [10.63, 8.57, 8.2], [5.4, 8.58, 3.35], [6.75, 1.36, 7.37], [0.04, 5.56, 10.44], [6.1, 5.49, 3.61], [9.66, 2.9, 10.2], [6.97, 8.58, 0.35], [3.55, 1.32, 7.32], [5.24, 1.83, 1.71], [1.97, 6.38, 8.79], [0.16, 4.18, 3.09], [1.48, 9.59, 2.29], [1.1, 6.28, 5.79], [3.19, 4.77, 3.7], [10.75, 0.8, 3.88], [3.46, 1.82, 10.63], [9.68, 0.84, 6.66], [6.88, 2.95, 10.25], [5.74, 10.88, 9.72], [2.51, 3.73, 8.45], [0.07, 6.84, 2.75], [7.73, 10.82, 2.49], [4.55, 7.68, 10.3]]}}, "density": {"method": "The volume that VASP's r²SCAN+rVV10 gave after the learned potential's quench.", "known_error": "It was 4% from the measured density (root mean square) in 45 oxide glasses and dense films.", "g_per_cm3": 4.72}, "thermal_conductivity": {"method": "Calculated by the harmonic theory of Allen and Feldman, in r²SCAN+rVV10 without spin, by our plane-wave PAW DFT code. That relaxed the cell's atoms again at its volume, to 0.003 eV/Å, and found its force constants by perturbation theory, at 500 eV and Γ. They were interpolated to 4×4×4 wavevectors, with the long-ranged forces of the Born charges. A mode's diffusivity sums its couplings to the others by the heat flux, and we gave that sum's delta function a Gaussian's standard deviation of 1 meV, which is four spacings of the lower half of the modes. The modes have Bose–Einstein statistics, and the structure is frozen at every temperature. Anharmonicity, the long free paths of sound waves, any electrons' heat and a film's interfaces are left out.", "known_error": "It usually reads low, and it failed its check on films. For about 55 bulk oxide glasses at room temperature, it gave a median 0.8 of the measured value, and 0.65 to 1.1 for eight in ten. About a quarter of those were measured as diffusivities, which we multiplied by our own heat capacities. For 19 oxide and nitride films the median was 0.8 too, but that range was 0.5 to 1.6, and it predicted the changes between one laboratory's films no better than assuming none. In–Zn and In–Ga–Zn oxides read 0.45 to 0.75, and no oxide of Hf or Zr could be checked. Other temperatures are nearly unchecked, and the cold values can be much lower still, as Si₃N₄'s was at 100 K.", "at_300_k_w_per_m_k": 0.679, "along_x_y_and_z_at_300_k_w_per_m_k": [0.651, 0.658, 0.728], "by_temperature_w_per_m_k": {"100 K": 0.423, "150 K": 0.529, "200 K": 0.599, "250 K": 0.646, "300 K": 0.679, "400 K": 0.72, "500 K": 0.742, "600 K": 0.756}}, "dielectric_response": {"method": "Perturbation theory in r²SCAN+rVV10 by our DFT code, on a shifted 2×2×2 mesh, with the ions' part from the harmonic modes at Γ. One soft mode can dominate that part in a cell.", "known_error": "These weren't themselves checked against measurements. In 356 oxide cells both constants were a median 2% above those of a method in VASP, whose static constant erred by about 25% against measured oxides. That one was 1.6 to 1.8 times too high for five of nine films with much La or Zr, and only 0.4 to 0.6 of the four highest measured constants, those of Nb₂O₅, SrTa₂O₆, LaLuO₃ and a bismuth borate.", "electronic_dielectric_constant": 3.6, "static_dielectric_constant": 10.1, "mean_born_charges_e": {"Al": 2.61, "O": -1.94, "Zn": 2.01}}, "run_times": ["r²SCAN+rVV10 relaxation, perturbation theory with a field and Allen–Feldman sums in our DFT code (103 atoms): 505 s on 16 vCPUs (AMD EPYC)."]}